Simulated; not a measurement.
{"formula": "GdAuIn", "space_group": "P-62m", "property": "magnetic ground state among collinear orders", "method": {"name": "r²SCAN", "program": "dft", "known_error": "On compounds whose moments are Gd's in our tests, it told rightly whether a magnet has a net moment or is an antiferromagnet in 74 of 88, and gave a net moment to 14 of the 68 antiferromagnets. Its competing phases and elements may have used one too. Put on one zero, their energies agreed within 0.13 meV per atom in nine of ten, but about one magnetic run in fifty ended in another state."}, "notes": ["The moments are spins alone, and a site's is that within a sphere whose radius is about 0.4 of its atom's shortest bond.", "The values with spin–orbit coupling rest on a further run, with no atom moved and the spins started along c. All the others leave it out.", "r²SCAN can choose the wrong magnetic order in a metal."], "caution": "Some of these results are doubtful; see the notes after them.", "values": {"magnetic_order": "antiferromagnetic", "net_moment_μB_per_formula_unit": 0.0, "site_moments_μB": {"Gd": [7.12, -7.12]}, "with_spin_orbit": {"sizes_of_spin_moments_μB": {"Gd": 7.09}}, "without_it_on_the_same_k_points": {"sizes_of_spin_moments_μB": {"Gd": 7.13}}, "list_of_orders": [{"order": "the ground state's order (spins opposed in 2/3 of the Gd–Gd pairs at 4.04 Å, all at 4.09 Å and none at 5.44 Å)", "energy_meV_per_magnetic_atom": -10.2}, {"order": "spins opposed in 2/3 of the Gd–Gd pairs at 4.04 Å, all at 4.09 Å and 2/3 at 5.44 Å", "energy_meV_per_magnetic_atom": -6.7}, {"order": "spins opposed in 1/3 of the Gd–Gd pairs at 4.04 Å, none at 4.09 Å and 2/3 at 5.44 Å", "energy_meV_per_magnetic_atom": -4.7}, {"order": "spins opposed in 1/3 of the Gd–Gd pairs at 4.04 Å, all at 4.09 Å and 2/3 at 5.44 Å", "energy_meV_per_magnetic_atom": -4.5}, {"order": "parallel spins", "energy_meV_per_magnetic_atom": 0}]}, "structure": {"cell": {"a": 7.729, "c": 4.05}, "sites": [["Gd", "3f", 0.4074, 0, 0], ["Au", "1a", 0, 0, 0], ["Au", "2d", "1/3", "2/3", 0.5], ["In", "3g", 0.7427, 0, 0.5]], "relaxed_in": "r²SCAN", "starting_structure": "a measured one from the Crystallography Open Database"}, "measured": ["The measured magnetic order is antiferromagnetic, by magnetisation and heat capacity, on a polycrystal, at low temperature (Hartmann et al., arXiv:cond-mat/0508528, 2005).", "A real order can be non-collinear, or repeat over a longer distance than any of the few arrangements that are calculated."], "ground_state": {"method": "r²SCAN", "program": "dft", "energy_above_hull_meV_per_atom": 0}, "notes_on_the_results": {"notes": ["By their coarse meshes of k-points, the list's energies can be several meV off.", "The magnetic order is undecided, since the lowest states are too close to rank with confidence. One of them has a net moment of 7.3 μB per formula unit, and the values are for another. Spins are opposed in 7/9 of the Gd–Gd pairs at 4.06 Å and in none at 5.45 Å.", "This is the lowest state found from eight collinear starts. The list's distances and energies, per Gd, are from rougher runs with fewer k-points, on the structure to which parallel spins first relaxed. With the two compared states relaxed and with the full k-points, this state lies 2.0 meV per Gd below parallel spins. The comparison of the orders is on one k-mesh for both, which isn't that of this state's other results. The list leaves out further states, from −3.4 up."]}}